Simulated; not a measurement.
{"formula": "Na2Cu3Ge4O12", "space_group": "P-1", "property": "refractive index and optical absorption", "method": {"name": "r²SCAN by independent particles, moved to HSE06's gap, without excitons, local fields, phonons or spin–orbit coupling", "program": "dft", "known_error": "We have no test on magnets, and in our tests on 54 other crystals with direct gaps over 1.2 eV, it missed the refractive index measured below the gap by 3% on average."}, "notes": ["The onsets share the error of HSE06's gap. In our tests on nine magnetic oxides of copper, HSE06's gap was always wider than the measured one, by 1.4 eV on average.", "The remaining notes are on the crystal's structure and ground state.", "r²SCAN can choose the wrong magnetic order, or give one to a crystal that really has none."], "caution": "Some of these results are doubtful; see the notes after them.", "structure": {"cell": {"a": 5.49, "b": 6.261, "c": 7.665, "alpha": 87.75, "beta": 77.62, "gamma": 87.68}, "sites": [["Na", "2i", 0.0892, 0.2467, 0.5949], ["Cu", "1a", 0, 0, 0], ["Cu", "2i", 0.4934, 0.8386, 0.1785], ["Ge", "2i", 0.2447, 0.3964, 0.1823], ["Ge", "2i", 0.3072, 0.7804, 0.6275], ["O", "2i", 0.0632, 0.5964, 0.6802], ["O", "2i", 0.2344, 0.9927, 0.7749], ["O", "2i", 0.2678, 0.171, 0.0517], ["O", "2i", 0.2789, 0.6528, 0.0922], ["O", "2i", 0.298, 0.8826, 0.4159], ["O", "2i", 0.4163, 0.3619, 0.3559]], "relaxed_in": "r²SCAN", "starting_structure": "a measured one from the Crystallography Open Database"}, "values": {"refractive_index_at_long_wavelengths": 1.78, "electronic_permittivity": 3.17, "refractive_index_at_589_nm": 1.81, "refractive_index_at_589_nm_by_polarisation": {"at 48° from b": 1.72, "at 39° from c": 1.85, "at 43° from a": 1.87}, "birefringence_at_long_wavelengths": 0.127, "birefringence_at_589_nm": 0.153, "abbe_number": 31, "onset_of_direct_absorption_at_1_per_μm_eV": 3.96, "onset_above_band_gap_eV": 0.06, "onset_of_direct_absorption_at_10_per_μm_eV": 4.25, "direct_absorption_at_589_nm_per_μm": 0, "efficiency_of_an_ideal_solar_cell_0.5_μm_thick_by_direct_absorption_percent": 0.0}, "ground_state": {"method": "r²SCAN", "program": "dft", "energy_above_hull_meV_per_atom": 32, "magnetic_order": "ferrimagnetic", "kind_of_order_is_decided_in_this_method": false}, "notes_on_the_results": {"notes": ["Every transition is moved up by 2.30 eV, which makes the least direct gap 3.92 eV, as in HSE06. That is also its band gap, to within 0.02 eV.", "The transition across r²SCAN's least direct gap, at Γ, is forbidden or nearly so: its Kane energy 2|p|²/m is under 0.01 eV. The first transition at that point whose mean Kane energy is 1 eV or more lies 2.39 eV higher.", "Some polarisation reaches 1 per μm at 3.94 eV, and at 4.46 eV all of them do, a spread of 0.52 eV. The first polarisation lies at 45° from b and the last at 41° from b, 84° apart.", "Up to 11 eV, the mean ε₂, smoothed, has peaks of 1.4 at 4.3 eV, 0.93 at 5.8 eV, 2.2 at 6.5 eV and 1.9 at 9.0 eV.", "The shift exceeds the gap that it corrects, so the strength of the absorption near the edge is uncertain. Where that absorption is strong, the index is uncertain too, even at long wavelengths. In a magnet one shift for all transitions is crude, and those within an ion's own shell, which colour many such crystals, are missing.", "The remaining notes are on the crystal's structure and ground state.", "The magnetic order is undecided, since the lowest states are too close to rank with confidence.", "The gap depends on the order: in r²SCAN and on the same k-points, another state, with opposed spins and no net moment, has a gap that is 0.14 eV wider.", "Without a U, the gap in r²SCAN of a compound with moments on an open d shell can be several times too narrow."]}, "run_times": {"this_property": ["HSE06 single point with band energies (21 atoms, 32 k-points, bands at 9 k-points, spin-polarised): 82 s on 16 vCPUs (AMD EPYC).", "r²SCAN single point with independent-particle optics, 2 runs (21 atoms, 160 k-points, spin-polarised): 80 s (1 k-point for the optics, 30 empty bands) and 25 min (58 empty bands) on 16 vCPUs (AMD EPYC).", "Together these used 7.3 vCPU-hours."]}}